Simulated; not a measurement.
{"formula": "KIn2PaCl8", "space_group": "P2/m", "property": "electric field gradients and quadrupole couplings", "method": {"name": "r²SCAN+rVV10", "program": "dft", "known_error": "In our tests on 74 crystals, 83 quadrupole couplings of various elements lay typically 10% from the measured ones, and within 25% four times in five, though small ones can be far off."}, "notes": ["The gradients are for atoms at rest. Vzz is the tensor's principal value of largest size. A coupling is the size of eQVzz/h, for the isotope's tabulated quadrupole moment Q (Stone, IAEA, INDC(NDS)-0833, 2021). A site's number counts its element's sites in the structure's order. The gradients are calculated with harder PAW data than usual, which can change the gradients at elements other than Pa by about a tenth.", "Spin–orbit coupling is left out, which can move the gradients at and beside In and Pa. In our tests it moved some heavy elements' by next to nothing, and Bi's in Bi₂Se₃ by over half.", "The remaining notes are on the crystal's structure and ground state.", "Few compounds of Pa have been made, so a missing competing phase is likelier than usual.", "Where empty 5f levels set the gap, that in r²SCAN+rVV10 can be far narrower than a hybrid functional's, and we haven't tested it against measurement.", "With spin–orbit coupling a gap in r²SCAN+rVV10 is usually too narrow, so it needn't be nearer the real one than the gap without."], "caution": "Some of these results are doubtful; see the notes after them.", "structure": {"cell": {"a": 5.894, "b": 9.19, "c": 7.512, "beta": 104.49}, "sites": [["K", "1a", 0, 0, 0], ["In", "2l", 0.5, 0.2265, 0.5], ["Pa", "1b", 0, 0.5, 0], ["Cl", "2m", 0.5014, 0, 0.2534], ["Cl", "2n", 0.4165, 0.5, 0.1946], ["Cl", "4o", 0.0665, 0.2965, 0.7815]], "relaxed_in": "r²SCAN+rVV10", "starting_structure": "a calculated one from the Alexandria database"}, "values": {"sites": {"K": {"Vzz_1e21_V_per_m2": -1.76, "asymmetry": 0.53, "isotope": "39K", "quadrupole_coupling_size_MHz": 2.56, "highest_NQR_line_MHz": 1.34}, "In": {"Vzz_1e21_V_per_m2": 11.5, "asymmetry": 0.72, "isotope": "115In", "quadrupole_coupling_size_MHz": 214, "highest_NQR_line_MHz": 34.1}, "Pa": {"Vzz_1e21_V_per_m2": 24.7, "asymmetry": 0.76, "Vzz_axis": "at 62° to its shortest bond (to Cl)"}, "Cl1": {"Vzz_1e21_V_per_m2": -2.17, "asymmetry": 0.89, "isotope": "35Cl", "quadrupole_coupling_size_MHz": 4.29, "highest_NQR_line_MHz": 2.41}, "Cl2": {"Vzz_1e21_V_per_m2": 3.29, "asymmetry": 0.53, "isotope": "35Cl", "quadrupole_coupling_size_MHz": 6.5, "highest_NQR_line_MHz": 3.4}, "Cl3": {"Vzz_1e21_V_per_m2": 4.04, "asymmetry": 0.17, "isotope": "35Cl", "quadrupole_coupling_size_MHz": 7.99, "highest_NQR_line_MHz": 4.01}}}, "ground_state": {"method": "r²SCAN+rVV10", "program": "dft", "energy_above_hull_meV_per_atom": 82, "magnetic_order": "none"}, "notes_on_the_results": {"notes": ["Where the asymmetry is near 1, Vzz's sign and axis say little.", "The remaining notes are on the crystal's structure and ground state.", "The crystal's relaxation moved far from the starting structure.", "The crystal's strongest bonds, judged by their lengths, formed layers before its relaxation, and now form a three-dimensional network."]}, "run_times": {"this_property": ["r²SCAN+rVV10 single point with electric field gradients (12 atoms, 96 k-points, 800 eV cutoff): 64 s on 16 vCPUs (Intel Xeon)."]}}